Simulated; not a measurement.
{"formula": "Mg5FeCl12", "space_group": "C2/m", "property": "band gap", "method": {"name": "HSE06, without phonons or spin–orbit coupling", "program": "dft", "known_error": "In our tests on 44 magnetic insulators of 3d metals, HSE06 missed the measured gap, mostly an edge of absorption, by 0.7 eV on average, and was usually too wide."}, "notes": ["Whether the gap is direct is left open, since the calculated cell is nearly 3 copies of a smaller one, whose bands it folds together.", "Excitations within a partly filled d shell can absorb light far below this gap.", "The remaining notes are on the crystal's structure and ground state.", "r²SCAN+U+rVV10 can choose the wrong magnetic order, or give one to a crystal that really has none."], "caution": "The crystal's structure or ground state is in some doubt; see the notes after the results.", "values": {"band_gap_eV": 3.76, "gap_type": null, "least_direct_gap_eV": null, "sizes_of_the_largest_moments_within_atomic_spheres_μB": {"Fe": 3.62}}, "structure": {"cell": {"a": 6.277, "b": 10.828, "c": 11.849, "beta": 79.83}, "sites": [["Mg", "2a", 0, 0, 0], ["Mg", "4g", 0, 0.3333, 0], ["Mg", "4h", 0, 0.1665, 0.5], ["Fe", "2d", 0, 0.5, 0.5], ["Cl", "4i", 0.1266, 0, 0.6175], ["Cl", "4i", 0.2941, 0, 0.1175], ["Cl", "8j", 0.1272, 0.3343, 0.6175], ["Cl", "8j", 0.2059, 0.1667, 0.8825]], "relaxed_in": "r²SCAN+U+rVV10 (U = 2.5 eV on Fe)", "starting_structure": "a guess, made by putting other elements into another crystal's structure, and relaxing or resizing it with learned potentials"}, "ground_state": {"method": "r²SCAN+U+rVV10", "program": "dft", "energy_above_hull_meV_per_atom": 1, "band_gap_eV": 3.14, "magnetic_order": "ferromagnetic", "kind_of_order_is_decided_in_this_method": false}, "notes_on_the_results": {"notes": ["The remaining notes are on the crystal's structure and ground state.", "The magnetic order is undecided, since the lowest states are too close to rank with confidence.", "The gap depends on the order: in r²SCAN+U+rVV10 and on the same k-points, another state, with opposed spins and no net moment, has a gap that is 0.11 eV wider."]}, "run_times": {"this_property": ["HSE06 single point with band energies (18 atoms, 18 k-points, bands at 4 k-points, spin-polarised): 59 s on 16 vCPUs (Intel Xeon)."]}}